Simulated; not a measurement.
{"formula": "Na2SiS3", "space_group": "P2_1/c", "property": "relaxed structure and formation energy", "method": {"name": "r²SCAN", "program": "our DFT code", "known_error": "On compounds other than oxides and halides in our tests, it missed measured formation enthalpies by 0.06 eV per atom and volumes by 1.6% on average. Its competing phases and elements may have used any of our builds. Put on one zero, their energies agreed within 0.13 meV per atom in nine of ten, but about one magnetic run in fifty ended in another state."}, "notes": ["A learned potential took the relaxation's first steps, and DFT finished it. No distortion of lower symmetry was looked for, except any that an order of spins or orbitals brings, so the crystal may be unstable against one.", "The hull is built from a list of measured and predicted phases of these elements, in the same method. Most of those were relaxed by a learned potential and then loosely by DFT, which in a few left the potential's cell as it was.", "A label such as Na1 counts that element's sites, in the structure's order.", "The formation energy is relative to bcc Na, diamond Si and orthorhombic S₈.", "The gap in r²SCAN is typically 20 to 30% too narrow, by our tests."], "structure": {"cell": {"a": 6.804, "b": 15.162, "c": 5.762, "beta": 113.89}, "sites": [["Na", "4e", 0.0555, 0.1666, 0.019], ["Na", "4e", 0.2849, 0.5331, 0.1596], ["Si", "4e", 0.4536, 0.1726, 0.6552], ["S", "4e", 0.1283, 0.1442, 0.554], ["S", "4e", 0.3309, 0.5712, 0.668], ["S", "4e", 0.4719, 0.6974, 0.1741]], "relaxed_in": "r²SCAN", "before_relaxation": {"source": "a guess, made by putting other elements into another crystal's structure, and relaxing or resizing it with learned potentials", "space_group": "P2_1/c", "cell": {"a": 6.801, "b": 15.181, "c": 5.746, "beta": 113.54}, "sites": [["Na", "4e", 0.0498, 0.1667, 0.0179], ["Na", "4e", 0.2845, 0.5342, 0.1564], ["Si", "4e", 0.4453, 0.1727, 0.6507], ["S", "4e", 0.1204, 0.1436, 0.5525], ["S", "4e", 0.3376, 0.5725, 0.6686], ["S", "4e", 0.4831, 0.697, 0.1817]]}}, "values": {"formation_energy_eV_per_atom": -1.194, "energy_above_hull_meV_per_atom": 0, "cohesive_energy_eV_per_atom": 3.81, "band_gap_eV": 4.01, "gap_is_direct": false, "least_direct_gap_eV": 4.04, "density_g_per_cm3": 2.08, "volume_Å3_per_atom": 22.65, "magnetic_order": "none", "dimensions_of_bonding": 3, "is_polar": false, "nearest_neighbours_Å": {"Si–S": 2.08, "Na–S": 2.78}, "neighbours": {"Na1": "5 S at 2.81 to 3.01 Å [distorted NaS₅ square pyramid]", "Na2": "6 S at 2.78 to 3.07 Å [NaS₆ octahedron, uneven bonds, angles 69 to 106°]", "Si": "4 S at 2.08 to 2.19 Å [SiS₄ tetrahedron, angles 98 to 117°]", "S1": "1 Si at 2.09 Å and 5 Na at 2.87 to 3.07 Å", "S2": "1 Si at 2.08 Å and 4 Na at 2.81 to 3.03 Å", "S3": "2 Si at 2.17 and 2.19 Å (117° apart) and 2 Na at 2.78 and 3.01 Å"}, "shortest_distances_of_other_pairs_Å": {"Na–Si": 3.33, "Na–Na": 3.69, "Si–Si": 3.72}, "lowest_mixture_of_other_formulas": [{"formula": "Na6Si2S7", "space_group": "C2/c", "share_of_atoms": 0.625, "formation_energy_eV_per_atom": -1.249, "structure_is_by_analogy": true}, {"formula": "Na2Si2S5", "space_group": "Cmcm", "share_of_atoms": 0.375, "formation_energy_eV_per_atom": -1.066, "structure_is_from": "the Materials Project"}], "energy_above_that_mixture_meV_per_atom": -14}, "notes_on_the_results": {"notes": ["Through its 5 S, Na1 shares edges with 4 Na and 2 Si, and corners with 8 Na (Na–S–Na 96 to 177°) and 2 Si. Through its 6 S, Na2 shares edges with 5 Na and 2 Si, and corners with 8 Na (Na–S–Na 96 to 177°) and 3 Si. Through its 4 S, Si shares edges with 4 Na, and corners with 5 Na and 2 Si (Si–S–Si 117°).", "Only estimates put some other structures of this formula higher, so one may still be lower. They rest partly on a stored DFT result in ABINIT's r²SCAN, shifted by a fit to the scale of our DFT code's r²SCAN, and partly on a structure that a learned potential relaxed, and DFT didn't. The nearest are in space groups Cmc2_1 and C2/m, and are estimated to lie about 30 and 35 meV per atom higher.", "The relaxed crystal is itself among the listed phases, one built by analogy with a form of Na₂GeS₃.", "No moments survive from a start with parallel spins.", "The band gap is indirect, from Γ to a point near k = (0.42, 0, −0.5). The least direct gap lies at a point near k = (0.44, 0, −0.51). Here k is in the reciprocal axes of the conventional cell."]}, "run_times": {"relaxation_and_ground_state": ["The learned potential PET-MAD, first guess at the structure, which DFT may not use (24 atoms): 17 s on 4 vCPUs (AMD EPYC).", "Our DFT code, r²SCAN single point, 2 runs (24 atoms): 9 s (20 k-points, spin-polarised) and 10 s (84 k-points) on 16 vCPUs (AMD EPYC).", "Our DFT code, r²SCAN relaxation (24 atoms, 20 k-points, 7 steps): 15 s on 16 vCPUs (AMD EPYC).", "Our DFT code, r²SCAN single point with band energies, 3 runs (24 atoms, 20 k-points): from 7 s (bands at 20 k-points) to 13 s (bands at 39 k-points) on 16 vCPUs (AMD EPYC), summing to 33 s.", "Together these used 19 vCPU-minutes."]}}